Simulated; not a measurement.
{"property": "hyperfine couplings of a paramagnetic defect, as ESR and ENDOR would see them", "host": "orthorhombic Si₂N₂O", "formula": "Si2N2O", "defect": "B on a site of Si next to O on a site of N", "symbol": "B_Si–O_N", "charge": 1, "spin_S": "1/2", "method": "Every coupling is calculated by DFT, and not measured, in the plane-wave PAW program VASP 6.6.1 (a patched build), with the tensors as in Szász, Hornos, Marsman and Gali (Phys. Rev. B 88, 075202). Each is under its method's name: the screened hybrid HSE06; DD-PBE0, an unscreened hybrid with a share of 1/ε∞ = 0.311 of exact exchange (with ε∞ from r²SCAN in our DFT code); the meta-GGA r²SCAN; or the GGA PBEsol. With less exact exchange a trapped carrier tends to spread further. The cell has 160 sites, on r²SCAN's lattice from our DFT code, with the Γ point alone, a cutoff of 400 eV and the PAW files B, N, O and Si_GW. The starting structure and the spin came from an earlier search over sites, shapes and spins, in r²SCAN and HSE06 in our DFT code. HSE06 relaxed it at that spin, aiming at forces under 0.05 eV/Å. Each method was then made self-consistent at that one structure and spin, from HSE06's orbitals. The contact term includes VASP's perturbative term for the core's polarisation at B, N and O, which VASP finds with a GGA's potential in every method. It leaves out the frozen core's polarisation at Si. The calculation is scalar-relativistic, with no spin–orbit coupling, and so has no g shift and no orbital term. It has no vibrations either. Nuclear spins, moments and abundances are from EasySpin's table, after Stone (IAEA INDC(NDS)-0658 and 0650).", "lab_check": "For nuclei other than transition-metal guests' own, the method passed its check against 73 measured couplings of 45 centres: HSE06's median error in a coupling's size was 7%, with 65 within 30%. DD-PBE0's was 7%, r²SCAN's 10% and PBEsol's 19%. HSE06's median error in 16 measured quadrupole couplings' sizes was 8%, and 58 of 71 centres had the point group of their source's model. Signs weren't checked, and many of the measured values were read from abstracts or from others' tables. Another 8 measured centres have no finished calculation.", "known_error": "In tests in HSE06 on a few centres, the largest coupling of the atom with the most spin changed by up to 7% in a cell twice as large (5 centres, in SiC, AlN, Si₃N₄ and HfO₂), by up to 3% with a higher cutoff and finer grids (9 centres), and by under 1% when relaxed further (10). In the first two of those tests, weaker couplings changed by up to 11% and 6%. All of those were at the Γ point. For five more centres in smaller cells of InGaZnO₄, In₂O₃ and ZnO, three of them at a mean-value point, the higher cutoff and finer grids changed none by over 4%. In narrower gaps the spin reaches further, and the errors are larger: for Se⁺ in Si, in PBEsol, 512 sites on a mesh changed the nearest Si's coupling by about 20%, and a weaker one by over a factor of two. Each PAW file was tested on a few small radicals or free ions, against all-electron X2C in PySCF in the same functional, with the coupling's operator by our own code. Each isotope below has VASP's error in a for the worst test with s-like spin, and for the worst with pure p or d spin, whose a comes from polarisation alone, where there was such a test. Those errors are percentages of the all-electron HSE06 value, and a positive one lies on the side away from zero. With p or d spin, much of r²SCAN's and PBEsol's difference from HSE06 in a is this error in the core's treatment, so b and the atoms' spins compare the functionals more fairly. The field gradients weren't tested in that way. Quadrupole couplings of B, Zn, Ga, Ge and In may be somewhat off. Searching 61 defects again, with three times the random moves, found a lower state at 7 of their 183 stable charges (4%).", "definitions": "Couplings are for H = S·A·I, with the state's whole spin S, and include the sign of the isotope's magnetic moment. The isotropic part a is the contact term. The axial part b is half of the dipolar principal value of largest size, so an axial tensor has a + 2b along its axis and a − b across it. At g = 2, 28.0 MHz splits a line by 1 mT. Vzz is the electric field gradient's principal value of largest size, and η is |Vxx − Vyy|/|Vzz|. In the methods other than HSE06, b and Vzz are from the principal values whose axes lie nearest to HSE06's. An atom's spin is the net spin, in electrons, of all the space that is nearer to it than to any other atom, so a vacancy's is shared among its neighbours. The parts by angular momentum are those within its PAW sphere, which misses much of a diffuse orbital and can take in some of a neighbour's. Places are in Å from the defect's middle. They and the axes are in the Cartesian frame of the primitive cell below. A small v is a vacancy.", "structure_in_HSE06": {"in_words": "One O lies on a 3-fold site of N, with 2 Si at 1.65 Å. One B lies 0.53 Å from a 4-fold site of Si, with 1 O at 1.35 Å and 2 N at 1.44 to 1.55 Å. Those two atoms are 2.43 Å apart.", "atoms_as_element_x_y_z_spin": ["O -0.64 0.91 0.50 0.00", "B 0.64 -0.91 -0.50 -0.01", "O 1.82 -0.29 -0.26 0.03", "N 0.05 -1.94 0.31 0.03", "N 0.03 -0.72 -1.91 0.80", "Si -0.94 0.67 2.10 0.00", "Si -0.93 2.32 -0.30 0.00"]}, "spin_on_all_atoms_by_element": {"HSE06": {"B": -0.01, "N": 0.94, "O": 0.08, "Si": -0.01}, "DD-PBE0": {"B": -0.01, "N": 0.95, "O": 0.07, "Si": -0.01}, "r²SCAN": {"B": -0.01, "N": 0.92, "O": 0.11, "Si": -0.02}, "PBEsol": {"B": 0.0, "N": 0.87, "O": 0.14, "Si": -0.01}}, "isotopes": {"¹¹B": {"I": "3/2", "γ/2π_MHz/T": 13.663, "Q_barn": 0.04059, "natural_abundance_percent": 80.1, "tests_on_radicals": {"with s-like spin": {"all_electron_a_in_HSE06_MHz": 375, "VASP's_error_percent": {"HSE06": 1, "r²SCAN": 2, "PBEsol": 4}}, "with pure p spin": {"all_electron_a_in_HSE06_MHz": -22.0, "VASP's_error_percent": {"HSE06": 99, "r²SCAN": -81, "PBEsol": 5}}, "VASP's_error_in_b_in_HSE06_percent": 2}}, "¹⁷O": {"I": "5/2", "γ/2π_MHz/T": -5.774, "Q_barn": -0.0256, "natural_abundance_percent": 0.038, "tests_on_radicals": {"with s-like spin": {"all_electron_a_in_HSE06_MHz": -275, "VASP's_error_percent": {"HSE06": 3, "r²SCAN": 15, "PBEsol": 6}}, "with pure p spin": {"all_electron_a_in_HSE06_MHz": -58.8, "VASP's_error_percent": {"HSE06": 5, "r²SCAN": 69, "PBEsol": 19}}, "VASP's_error_in_b_in_HSE06_percent": 2}}, "¹⁴N": {"I": "1", "γ/2π_MHz/T": 3.078, "Q_barn": 0.02044, "natural_abundance_percent": 99.632, "tests_on_radicals": {"with s-like spin": {"all_electron_a_in_HSE06_MHz": 127, "VASP's_error_percent": {"HSE06": 2, "r²SCAN": 13, "PBEsol": 5}}, "with pure p spin": {"all_electron_a_in_HSE06_MHz": 26.2, "VASP's_error_percent": {"HSE06": 6, "r²SCAN": 67, "PBEsol": 22}}, "VASP's_error_in_b_in_HSE06_percent": 3}}, "²⁹Si": {"I": "1/2", "γ/2π_MHz/T": -8.465, "natural_abundance_percent": 4.6832, "tests_on_radicals": {"with s-like spin": {"all_electron_a_in_HSE06_MHz": -416, "VASP's_error_percent": {"HSE06": 1, "r²SCAN": -5, "PBEsol": 2}}, "with pure p spin": {"all_electron_a_in_HSE06_MHz": -145, "VASP's_error_percent": {"HSE06": 3, "r²SCAN": -15, "PBEsol": 8}}, "VASP's_error_in_b_in_HSE06_percent": -1}}}, "about_the_shells": "No symmetry was imposed on the runs. The approximate point group has those of the crystal's operations that keep the nearby atoms within 0.07 Å (0.2 Å in a flexible network, if its bonds match), and the main spins and their couplings within 15%, in HSE06 or on a mesh if one was run. Spins and tensors are averaged over it, since the supercell and its k-point often have less symmetry than the defect. Where they split like nuclei by more than that, the group found is too low. A shell is the nuclei of one element that lie about as far from the defect's middle and whose principal values match within about 5% of the largest, by symmetry or by chance. Its values are their mean, and its place, neighbours and axis are those of one of them. Only the defect's own atoms, those with the most spin and the most strongly coupled are given, and none that lies nearly as close to the defect's image in the next cell. The values are for one frozen structure, whose spin can be gathered on fewer atoms than ESR finds. A real centre that hops or tunnels between like distortions shows their average, and one on another of the host's sites may differ.", "approximate_point_group": "C1", "shells": [{"nucleus": "¹¹B", "count": 1, "role": "the defect's own", "place_Å": "0.64 -0.91 -0.50", "from_the_nearest_atom_with_the_most_spin_Å": 1.55, "neighbours": "1 O at 1.35 Å and 2 N at 1.44 to 1.55 Å", "spin_on_each_atom": {"HSE06": -0.011, "DD-PBE0": -0.011, "r²SCAN": -0.012, "PBEsol": -0.004}, "spin_in_its_sphere_in_HSE06": {"s": -0.005, "p": -0.014}, "isotropic_a_MHz": {"HSE06": -22.3, "DD-PBE0": -23.8, "r²SCAN": -21.5, "PBEsol": -11.6}, "core's_part_of_a_in_HSE06_MHz": 1.95, "axial_b_MHz": {"HSE06": 2.82, "DD-PBE0": 2.93, "r²SCAN": 2.28, "PBEsol": 1.62}, "principal_values_in_HSE06_MHz": [-26.7, -23.5, -16.7], "axis_of_b_in_HSE06": "0.36 -0.10 0.93", "quadrupole_coupling_eQVzz/h_MHz": {"HSE06": 3.47, "DD-PBE0": 3.52, "r²SCAN": 3.53, "PBEsol": 3.3}, "η_in_HSE06": 0.51}, {"nucleus": "¹⁷O", "count": 1, "role": "the defect's own", "place_Å": "-0.64 0.91 0.50", "from_the_nearest_atom_with_the_most_spin_Å": 2.98, "neighbours": "2 Si at 1.65 Å", "spin_on_each_atom": {"HSE06": 0.0, "DD-PBE0": 0.0, "r²SCAN": 0.0, "PBEsol": 0.001}, "isotropic_a_MHz": {"HSE06": 0.76, "DD-PBE0": 0.78, "r²SCAN": 0.77, "PBEsol": 0.28}, "core's_part_of_a_in_HSE06_MHz": 0.06, "axial_b_MHz": {"HSE06": -0.34, "DD-PBE0": -0.34, "r²SCAN": -0.34, "PBEsol": -0.34}, "principal_values_in_HSE06_MHz": [1.17, 1.03, 0.08], "axis_of_b_in_HSE06": "0.00 0.36 0.93", "quadrupole_coupling_eQVzz/h_MHz": {"HSE06": -4.72, "DD-PBE0": -4.75, "r²SCAN": -4.58, "PBEsol": -4.51}, "η_in_HSE06": 0.75}, {"nucleus": "¹⁴N", "count": 1, "role": "the one with the most spin in HSE06", "place_Å": "0.03 -0.72 -1.91", "neighbours": "1 B at 1.55 Å and 2 Si at 1.82 to 1.84 Å", "spin_on_each_atom": {"HSE06": 0.796, "DD-PBE0": 0.833, "r²SCAN": 0.672, "PBEsol": 0.445}, "spin_in_its_sphere_in_HSE06": {"s": 0.021, "p": 0.524}, "isotropic_a_MHz": {"HSE06": 31.7, "DD-PBE0": 34.4, "r²SCAN": 45.6, "PBEsol": 12.6}, "core's_part_of_a_in_HSE06_MHz": -38.7, "axial_b_MHz": {"HSE06": 38.7, "DD-PBE0": 40.2, "r²SCAN": 33.4, "PBEsol": 21.2}, "principal_values_in_HSE06_MHz": [109, -7.12, -6.83], "axis_of_b_in_HSE06": "0.85 0.45 -0.27", "quadrupole_coupling_eQVzz/h_MHz": {"HSE06": 3.72, "DD-PBE0": 4.01, "r²SCAN": 2.64, "PBEsol": 0.61}, "η_in_HSE06": 0.3}, {"nucleus": "²⁹Si", "count": 1, "place_Å": "0.42 -2.24 -2.84", "from_the_nearest_atom_with_the_most_spin_Å": 1.82, "neighbours": "1 O at 1.60 Å and 3 N at 1.69 to 1.82 Å", "spin_on_each_atom": {"HSE06": -0.006, "DD-PBE0": -0.006, "r²SCAN": -0.008, "PBEsol": -0.002}, "spin_in_its_sphere_in_HSE06": {"s": -0.003, "p": -0.008, "d": 0.001}, "isotropic_a_MHz": {"HSE06": 24.6, "DD-PBE0": 25.7, "r²SCAN": 22.2, "PBEsol": 14.6}, "axial_b_MHz": {"HSE06": 0.33, "DD-PBE0": 0.33, "r²SCAN": 0.31, "PBEsol": 0.14}, "principal_values_in_HSE06_MHz": [25.2, 24.5, 24.0], "axis_of_b_in_HSE06": "0.88 0.47 -0.11"}, {"nucleus": "²⁹Si", "count": 1, "place_Å": "-0.91 0.64 -2.72", "from_the_nearest_atom_with_the_most_spin_Å": 1.84, "neighbours": "1 O at 1.61 Å and 3 N at 1.70 to 1.84 Å", "spin_on_each_atom": {"HSE06": -0.007, "DD-PBE0": -0.006, "r²SCAN": -0.011, "PBEsol": -0.004}, "spin_in_its_sphere_in_HSE06": {"s": -0.003, "p": -0.009}, "isotropic_a_MHz": {"HSE06": 23.8, "DD-PBE0": 25.0, "r²SCAN": 23.2, "PBEsol": 15.2}, "axial_b_MHz": {"HSE06": 0.33, "DD-PBE0": 0.4, "r²SCAN": 0.45, "PBEsol": 0.15}, "principal_values_in_HSE06_MHz": [24.5, 23.7, 23.3], "axis_of_b_in_HSE06": "-0.53 0.74 -0.42"}, {"nucleus": "¹⁷O", "count": 1, "place_Å": "1.82 -0.29 -0.26", "from_the_nearest_atom_with_the_most_spin_Å": 2.47, "neighbours": "1 B at 1.35 Å and 1 Si at 1.66 Å", "spin_on_each_atom": {"HSE06": 0.033, "DD-PBE0": 0.03, "r²SCAN": 0.037, "PBEsol": 0.031}, "spin_in_its_sphere_in_HSE06": {"s": 0.001, "p": 0.029}, "isotropic_a_MHz": {"HSE06": -8.34, "DD-PBE0": -8.81, "r²SCAN": -9.03, "PBEsol": -5.42}, "core's_part_of_a_in_HSE06_MHz": 4.87, "axial_b_MHz": {"HSE06": -6.2, "DD-PBE0": -5.8, "r²SCAN": -6.69, "PBEsol": -5.17}, "principal_values_in_HSE06_MHz": [-20.7, -2.23, -2.06], "axis_of_b_in_HSE06": "0.40 -0.01 0.92", "quadrupole_coupling_eQVzz/h_MHz": {"HSE06": -6.09, "DD-PBE0": -6.17, "r²SCAN": -5.82, "PBEsol": -5.65}, "η_in_HSE06": 0.53}, {"nucleus": "¹⁷O", "count": 1, "place_Å": "-2.46 0.26 -2.47", "from_the_nearest_atom_with_the_most_spin_Å": 2.73, "neighbours": "2 Si at 1.61 to 1.66 Å", "spin_on_each_atom": {"HSE06": 0.02, "DD-PBE0": 0.018, "r²SCAN": 0.025, "PBEsol": 0.025}, "spin_in_its_sphere_in_HSE06": {"s": 0.001, "p": 0.018}, "isotropic_a_MHz": {"HSE06": -8.64, "DD-PBE0": -9.23, "r²SCAN": -8.5, "PBEsol": -4.47}, "core's_part_of_a_in_HSE06_MHz": 2.97, "axial_b_MHz": {"HSE06": -3.98, "DD-PBE0": -3.58, "r²SCAN": -4.89, "PBEsol": -4.5}, "principal_values_in_HSE06_MHz": [-16.6, -4.68, -4.64], "axis_of_b_in_HSE06": "-0.49 0.75 -0.44", "quadrupole_coupling_eQVzz/h_MHz": {"HSE06": -5.53, "DD-PBE0": -5.61, "r²SCAN": -5.13, "PBEsol": -4.94}, "η_in_HSE06": 0.19}, {"nucleus": "¹⁴N", "count": 1, "place_Å": "-0.55 -3.38 -2.04", "from_the_nearest_atom_with_the_most_spin_Å": 2.72, "neighbours": "3 Si at 1.70 to 1.75 Å", "spin_on_each_atom": {"HSE06": 0.051, "DD-PBE0": 0.044, "r²SCAN": 0.062, "PBEsol": 0.06}, "spin_in_its_sphere_in_HSE06": {"s": 0.002, "p": 0.037}, "isotropic_a_MHz": {"HSE06": 5.1, "DD-PBE0": 5.21, "r²SCAN": 6.3, "PBEsol": 4.04}, "core's_part_of_a_in_HSE06_MHz": -2.74, "axial_b_MHz": {"HSE06": 2.91, "DD-PBE0": 2.57, "r²SCAN": 3.44, "PBEsol": 3.03}, "principal_values_in_HSE06_MHz": [10.9, 2.24, 2.12], "axis_of_b_in_HSE06": "-0.44 0.88 -0.16", "quadrupole_coupling_eQVzz/h_MHz": {"HSE06": -1.98, "DD-PBE0": -2.05, "r²SCAN": -1.76, "PBEsol": -1.64}, "η_in_HSE06": 0.1}], "agreement_between_methods": {"about": "Each is against HSE06. The overlap is 1 − Σ|s − s′|/Σ(|s| + |s′|) over all atoms, and is 1 where their spins are the same. The counts and the mean are over the shells above that have a principal value of 5 MHz or more in HSE06, and the mean is of the changes' sizes, in the principal value whose axis lies nearest to that of HSE06's largest.", "DD-PBE0": {"overlap_of_the_atoms'_spins": 0.96, "shells_with_the_same_sign_of_a": "7 of 7", "same_strongest_shell": true, "mean_change_in_the_largest_principal_value_percent": 4}, "r²SCAN": {"overlap_of_the_atoms'_spins": 0.87, "shells_with_the_same_sign_of_a": "7 of 7", "same_strongest_shell": true, "mean_change_in_the_largest_principal_value_percent": 8}, "PBEsol": {"overlap_of_the_atoms'_spins": 0.64, "shells_with_the_same_sign_of_a": "7 of 7", "same_strongest_shell": true, "mean_change_in_the_largest_principal_value_percent": 32}}, "host_crystal": {"space_group": "Cmc2_1", "primitive_cell_Å": ["0.0000 0.0000 4.8559", "4.4423 2.7505 0.0000", "-4.4423 2.7505 0.0000"], "supercell_matrix": [[-2, 2, 1], [-2, -2, -1], [0, -2, 1]], "nearest_image_Å": 13.5}, "run_times": ["a rough start in PBEsol or PBEsol+U, an HSE06 relaxation, and the couplings in HSE06 and then in the three other methods, in VASP (160 atoms): 2,717 s on 16 vCPUs (Intel Xeon)."]}